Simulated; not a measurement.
{"step": "cyclo[CH2CH2CH2CH2CH2CH2]* → cyclo[CH2CH2CH2CH2CH2CH]* + H*", "face": "Ir(111)", "about": "Part of a network of reactions for the thermal atomic layer deposition of Ir on itself. The slab was cut from the crystal at rev-vdW-DF2's lattice (a = 3.859 Å), and is 11.1 Å thick, with its lowest 67% of atoms held. In rev-vdW-DF2's tests of this slab with Cl, CO and an adatom, a finer k-mesh than the energies' moved an energy of adsorption by up to 0.02 eV (1.0%), a wider cell (where the site was the same) by 0.05 eV (2.3%), and more held layers by 0.06 eV (2.9%), where the percentages are of those energies' mean size.", "method": "Plane-wave PAW DFT in our DFT code. rev-vdW-DF2 made the structures and vibrations, from starts that learned potentials proposed, and r²SCAN+rVV10, optB88-vdW and RPBE are single points on those structures. optB88-vdW is close kin to rev-vdW-DF2, so their agreement shows little, and RPBE has no dispersion, so it binds large fragments too weakly. A star marks what is adsorbed. Each fragment is alone in its cell on a clean face, where a film that grows is crowded and rough. Energies are electronic, with no zero-point energy unless they say so. The slab is Ir96, with its lowest 64 atoms held, in a cell of 1.03 nm² by 30 Å, with a dipole correction. Its k-mesh is 2×2 shifted for structures and 3×3 shifted for energies, which are extrapolated from a Gaussian smearing of 0.2 eV. Each energy had a search for lower electronic states. rev-vdW-DF2's also tested for a magnet, and the other methods have spin only where it found one. Wavenumbers are with the slab held still, so by the reduced mass the stretch of a bond to one of its atoms is too low, by up to about half where that atom is much the lighter. Reactants and products are each at their lowest found, and apart, from runs that aren't among those timed here. Free molecules and solids were relaxed in rev-vdW-DF2 too, in cells and meshes of their own, and each method has one cutoff for them and the slab. Atoms count as bonded within 1.22 times the sum of their covalent radii plus 0.1 Å, and hollows of different stacking aren't told apart.", "search": "The learned potential PET-MAD began 18 scans and 40 guesses with the bonds half made, and refined the lowest, which it also tried at 24 other places. Another learned potential climbed from 32 copies of the lowest tops. DFT tried 4 of the lowest paths, and a lower one may exist. Moves between sites and conformers are taken to be faster than the step. One calculator jumped between all these structures, which is the likely cause of any warning on its trajectory's energy.", "known_errors": ["Against 15 barriers of small molecules on Ru, Rh, Ir and NiAl, derived from measurements (three are those of functionals that match molecular beams, one of them RPBE), the mean absolute error was 0.41 eV (46% of the mean size) in rev-vdW-DF2, 0.50 (55%) in r²SCAN+rVV10, 0.35 (39%) in optB88-vdW and 0.16 (18%) in RPBE. On average rev-vdW-DF2 put the 7 from the gas 0.56 eV (77%) too low, the 5 splittings on the surface 0.29 eV (31%) too low and the 3 recombinations 0.28 eV (22%) too high. In rev-vdW-DF2, 29 differences between them of over 0.2 eV (0.87 on average) were 58% off, and 86% had the right sign. So rev-vdW-DF2 missed our pass mark (0.2 eV and 25%, with differences under 50% off and 85% right in sign). RPBE met it. Trends between faces are barely tested. No measured case had a halogen, a precursor or a large ligand, or was on Mo or a silicide.", "A random 162 steps were searched again on PET-MAD alone, about three times as hard and from another seed. In rev-vdW-DF2 its top was over 0.1 eV lower (about 14% of a typical barrier) in 24, and that much higher in 11. Only 10 of the lower ones were converged saddles that lead to the products, and those were at most 0.5 eV lower.", "As a test of the program alone, VASP made r²SCAN+rVV10 single points on the same structures for 1099 steps of smaller fragments without spin. Its barriers differed from our DFT code's by a mean 0.004 eV (0.6% of their mean size), and by at most 0.03."], "outcome": "The top is a saddle that was converged on DFT's forces, with a negative curvature along its mode. DFT relaxations from its two sides gave the structures before and after it. Those could stop at 0.05 eV/Å, so either may be a shelf and no true minimum.", "top_above_the_reactants_eV": {"rev-vdW-DF2": 0.62, "r²SCAN+rVV10": 0.58, "optB88-vdW": 0.71, "RPBE": 0.82, "range": "0.24 eV, 35% of their mean size (0.13 eV without RPBE)"}, "top_above_the_free_molecule_eV": {"rev-vdW-DF2": -0.09, "r²SCAN+rVV10": -0.33, "optB88-vdW": -0.08, "RPBE": 1.25, "range": "1.58 eV, 361% of their mean size (0.25 eV without RPBE)", "signs": "differ, but only by RPBE's"}, "reaction_energy_eV": {"rev-vdW-DF2": -0.11, "r²SCAN+rVV10": -0.24, "optB88-vdW": -0.03, "RPBE": 0.28, "range": "0.52 eV, 315% of their mean size (0.21 eV without RPBE)", "signs": "differ, but only by RPBE's"}, "rates": {"about": "By transition-state theory, at kT/h over the highest in free energy of the top and the two sides, with no tunnelling, diffusion or count of equivalent paths. Where two fragments meet, a constant is per site, and is to be multiplied by both coverages. The adsorbate's atoms vibrate harmonically on a rigid slab, with imaginary modes and those under 50 cm⁻¹ raised to that, which understates the entropy of what is loosely bound.", "°C": [200, 300, 400], "forward": {"rev-vdW-DF2_zero_point_change_to_the_top_eV": -0.1, "rev-vdW-DF2_prefactor_over_the_top_at_300_°C_per_s": "6.1e+12", "log10_rate_constant_per_s": {"rev-vdW-DF2": [7.1, 8.2, 8.9], "r²SCAN+rVV10": [7.6, 8.6, 9.2], "optB88-vdW": [6.1, 7.4, 8.2], "RPBE": [5.1, 6.5, 7.5], "range": [2.5, 2.1, 1.7], "range_without_RPBE": [1.5, 1.2, 1.0]}}, "backward": {"rev-vdW-DF2_zero_point_change_to_the_top_eV": 0.02, "rev-vdW-DF2_prefactor_over_the_top_at_300_°C_per_s": "4.7e+13", "log10_rate_constant_per_s": {"rev-vdW-DF2": [5.6, 7.0, 8.1], "r²SCAN+rVV10": [4.7, 6.3, 7.5], "optB88-vdW": [5.4, 6.9, 7.9], "RPBE": [7.6, 8.7, 9.5], "range": [2.9, 2.4, 2.0], "range_without_RPBE": [0.9, 0.7, 0.6]}}, "from_the_gas": {"about": "Of an ideal gas that is trapped at every collision, and then either leaves or takes this step, on 15 sites a nm².", "collisions_per_site_and_s_at_10_Pa": [8800.0, 8000.0, 7400.0], "log10_chance_per_collision": {"rev-vdW-DF2": [-0.8, -1.0, -1.2], "r²SCAN+rVV10": [0.0, 0.0, -0.1], "optB88-vdW": [-0.9, -1.1, -1.3], "RPBE": [-15.0, -12.8, -11.2], "range": [15.0, 12.8, 11.1], "range_without_RPBE": [0.9, 1.1, 1.2]}}}, "in_rev-vdW-DF2": {"apart": {"cyclo[CH2CH2CH2CH2CH2CH2]*": "no bond to the slab", "cyclo[CH2CH2CH2CH2CH2CH]*": "C to 1 Ir", "H*": "H to 1 Ir"}, "along_the_path": {"before": {"eV_against_the_top_on_the_structures_mesh": -0.63, "parting_C1–H2_Å": 1.14, "bonded": "no bond to the slab"}, "top": {"eV_against_the_top_on_the_structures_mesh": 0.0, "parting_C1–H2_Å": 1.6, "bonded": "C to 1 Ir; H to 1 Ir"}, "after": {"eV_against_the_top_on_the_structures_mesh": -0.38, "parting_C1–H2_Å": 2.42, "bonded": "C to 1 Ir; H to 3 Ir"}}, "at_the_top": {"bonds_to_the_slab_Å": {"C1–Ir(s)": [2.35], "H2–Ir(s)": [1.63]}, "own_bonds_Å": {"C1–C4": 1.52, "C4–C7": 1.53, "C7–C10": 1.53, "C10–C13": 1.53, "C1–C16": 1.52, "C13–C16": 1.53}, "bader_charge_e": 0.11, "bader_charges_e": {"C1": -0.1, "C4": 0.04, "C7": 0.03, "C10": 0.05, "C13": 0.03, "C16": 0.04}, "work_function_eV": {"clean": 5.75, "with_it": 4.73}, "d_band_centre_of_the_bonded_atoms_when_clean_eV": -2.13, "largest_move_of_a_slab_atom_Å": 0.16, "wavenumbers_cm-1": "795i 51 54 60 101 108 209 284 318 380 406 444 456 603 747 780 818 841 853 885 946 1009 1017 1030 1060 1084 1090 1108 1200 1231 1235 1259 1297 1300 1308 1331 1333 1388 1396 1405 1410 1434 2030 2735 2740 2861 2862 2896 2898 2908 2964 2967 2969 2982", "structure_Å": "C1 0.00 0.00 2.50; H2 1.02 -0.61 1.43; H3 -0.94 0.55 2.41; C4 1.06 0.85 3.19; H5 1.25 1.77 2.61; H6 0.62 1.18 4.16; C7 2.36 0.09 3.46; H8 2.87 -0.10 2.48; H9 3.06 0.73 4.02; C10 2.12 -1.24 4.18; H11 1.77 -1.03 5.21; H12 3.07 -1.79 4.27; C13 1.08 -2.10 3.46; H14 1.50 -2.45 2.48; H15 0.87 -3.02 4.02; C16 -0.22 -1.34 3.20; H17 -0.72 -1.12 4.16; H18 -0.93 -1.96 2.62; Ir(s) 0.15 -0.08 0.16"}}, "notes": ["In RPBE the reactant lies above the free molecule at this structure, so that method's rates here mean little.", "No barrier was sought between the gas and its adsorbed state."], "run_times": ["a search for a fragment's poses with the learned potential PET-MAD (114 atoms): 391 s on 16 vCPUs (AMD EPYC).", "a search for a step's saddles with the learned potential PET-MAD (114 atoms): 843 s on 16 vCPUs (AMD EPYC).", "rev-vdW-DF2 search for a saddle and its ends in our DFT code, with the learned potential PET-MAD choosing the steps, 2 runs (114 atoms): 543 to 1,128 s each on 16 vCPUs (AMD EPYC).", "rev-vdW-DF2 relaxation of a slab in our DFT code (96 atoms): 58 s on 16 vCPUs (AMD EPYC).", "rev-vdW-DF2 single point on a slab in our DFT code, with a search for lower electronic states, 3 runs (96 to 114 atoms): 37 to 456 s each on 16 vCPUs (AMD EPYC).", "r²SCAN+rVV10 single point on a slab in our DFT code, with a search for lower electronic states, 2 runs (96 to 114 atoms): 229 to 276 s each on 16 vCPUs (AMD EPYC).", "optB88-vdW single point on a slab in our DFT code, with a search for lower electronic states, 2 runs (96 to 114 atoms): 70 to 72 s each on 16 vCPUs (AMD EPYC).", "RPBE single point on a slab in our DFT code, with a search for lower electronic states, 2 runs (96 to 114 atoms): 52 to 72 s each on 16 vCPUs (AMD EPYC).", "searches for saddles and their ends with a learned potential, and not DFT (114 atoms): 8 s on one shared H100.", "rev-vdW-DF2 force constants of an adsorbate by finite differences in our DFT code, 3 runs (114 atoms): 768 to 1,032 s each on 16 vCPUs (AMD EPYC)."]}